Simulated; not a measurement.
{"material": "amorphous SiO₂/largely crystalline HfO₂ with an oxide layer of 75% Sr and 25% Eu", "family": "dipole layers between amorphous silica and largely crystalline hafnia", "design": {"dopant": "Eu", "codopant": "Sr", "share": 75}, "added_cations_1e14_per_cm2": {"Eu": 1.81, "Sr": 5.44}, "method": "Learned potentials made this structure. NEP89 quenched the two films, and PET-MAD relaxed them, and then, with every mass set to 25 u, melted the middle of the stack at 5000 K, held it at 3200 K for 4.5 ps, cooled it to 1400 K in 9 ps and then to 100 K, and relaxed it. r²SCAN in VASP at 420 eV (PAW, Γ point, dipole correction) then relaxed it for up to 12 steps, towards 0.12 eV/Å. Atoms tagged 0 stayed where the potentials put them, and those tagged 2 moved as one body. A threshold shift is the vacuum step of a blank, which is the same stack with a layer of HfO₂, less this stack's. The learned potential is poor for open 4f shells, so it melted Y in place of Eu, and only the DFT relaxation tells the two apart. There Eu is trivalent, with its 4f electrons held in the core, so their levels are left out of the gap. Our DFT code has no PAW file of Eu, Gd or Yb with 4f in the core, so VASP calculated these cells. The undoped ones are our DFT code's.", "check_against_measurements": "This method missed its check: for six elements, differences between mean shifts were 0.32 V off, where 0.25 was allowed and predicting no change gives 0.44. That supports a large change's direction, and not its size. The other quantities are unchecked. No measured shift was compared for Eu. Measured with Sr alone, in other stacks: the most negative of five caps of unknown dose (Kirsch et al., Applied Physics Letters, 2008), whose shifts were 0.25 to 0.6 V in size (Sivasubramani et al., VLSI Symposium 2007).", "limits": "There is no silicon channel, gate metal or fixed charge, and the layer was put at the interface by hand. The potentials have no explicit long-range electrostatics. PET-MAD's energies favour large dipoles more than r²SCAN's do, so it probably exaggerates differences between layers. The slab's free faces can set its gap. The melt's height is fixed by an assumed volume for each oxide, which the added thickness mostly repeats.", "note": "This is one small glass. Its step scatters from glass to glass by 0.6 to 1.2 V, depending on the layer, so only the mean of many is a prediction. A state's shares are of its weight inside VASP's PAW spheres, and another division would give other shares.", "zero_of_the_shifts": "The blank only adds HfO₂ to HfO₂, which should shift nothing, yet its vacuum step lies 0.26 ± 0.05 V from that of the stack with no layer, for an unknown cause. So the zero of these shifts is unsure by about that much, and those from the blank were mostly more negative than the measured ones.", "threshold_shift_of_all_cells_V": {"mean": -1.008, "standard_error": 0.083, "cells": 128, "mean_from_the_stack_with_no_layer": -0.743}, "r2SCAN": {"vacuum_step_hafnia_less_silica_eV": 0.748, "slab_gap_eV": 3.629, "highest_filled_state_shares": {"Si": 0.0, "O": 0.86, "Hf": 0.03, "Sr": 0.01, "Eu": 0.09}, "lowest_empty_state_shares": {"Si": 0.23, "O": 0.42, "Hf": 0.0, "Sr": 0.04, "Eu": 0.31}, "threshold_shift_V": -2.89, "largest_force_left_eV_per_angstrom": 0.107, "dopants": {"Eu": {"effective_coordination_number": 5.26, "oxygen_bond_angstrom": 2.303, "share_of_its_oxygens_on_Si": 0.55, "share_of_its_oxygens_on_Hf": 0.45}, "Sr": {"effective_coordination_number": 5.02, "oxygen_bond_angstrom": 2.512, "share_of_its_oxygens_on_Si": 0.67, "share_of_its_oxygens_on_Hf": 0.44}}, "Si_O_Si_bridges": 39, "oxygens_on_one_Si": 18, "O_O_bonds": 0}, "structure_from_the_learned_potentials": {"cell_angstrom": [10.5, 10.5, 29.0], "elements": "Si Si O O O Si O Si Si O O Si O O Si O O O O O O Si O O Si Si Si Si O O O Si O O O O Si O Si O O O O O Si O O O Si O O Si O Si O O Si O O O Si O Si O O O O O Si O Si O Hf O Hf O O O O O O O O O Hf Hf Hf Hf O O O O O O O Hf Hf Hf O O O O O Hf Hf O O O O Hf O Hf O O O Hf O Hf Hf O Hf O O Hf O O O O Hf Hf Hf O Hf O O O O O Hf O Hf O O O O Sr O O Sr O O Eu O Sr O Sr O Sr Sr O Eu", "tags": "11010011101110000100101101000010011000100000001101111100010111110011101111111111112121212122211211222122222122221212212212121221212111212111122211111111111111111", "positions_angstrom": [[9.457, 5.553, 14.549], [5.678, 7.436, 9.624], [6.332, 1.3, 5.17], [6.547, 2.338, 13.427], [5.314, 8.679, 8.378], [4.929, 1.329, 6.024], [4.482, 1.75, 12.062], [7.846, 2.866, 10.146], [2.053, 9.199, 11.965], [9.841, 3.925, 6.898], [8.275, 1.399, 9.519], [8.088, 10.384, 10.156], [2.766, 2.484, 10.155], [1.359, 10.039, 5.417], [8.41, 9.022, 7.365], [3.289, 8.158, 5.597], [5.456, 6.79, 6.394], [6.36, 2.958, 10.749], [3.045, 9.826, 7.61], [9.927, 9.384, 6.936], [4.309, 6.47, 10.011], [8.284, 3.799, 7.359], [0.85, 3.678, 11.586], [3.281, 8.501, 12.735], [10.483, 0.13, 6.062], [4.148, 7.607, 16.141], [7.74, 1.018, 5.945], [6.879, 6.454, 7.088], [4.402, 2.863, 6.104], [0.426, 1.409, 6.932], [0.689, 9.586, 12.906], [3.821, 6.833, 6.376], [3.861, 0.31, 5.334], [8.823, 3.314, 11.341], [9.662, 4.131, 13.699], [8.003, 7.577, 6.76], [0.567, 2.962, 7.324], [3.082, 6.84, 7.855], [1.539, 3.55, 10.139], [7.867, 2.301, 6.931], [8.279, 9.181, 8.957], [9.19, 0.723, 5.191], [6.716, 6.516, 8.707], [3.444, 5.372, 5.75], [4.472, 10.071, 8.383], [1.948, 3.514, 6.749], [2.309, 0.321, 11.539], [4.116, 0.211, 9.81], [2.856, 9.693, 5.98], [8.728, 10.257, 13.727], [4.975, 4.451, 12.459], [3.294, 5.722, 9.007], [5.984, 7.678, 11.174], [10.009, 3.208, 12.404], [8.104, 3.951, 8.951], [0.556, 2.949, 8.942], [3.469, 4.04, 6.7], [6.79, 10.288, 10.978], [7.447, 10.14, 6.727], [3.855, 6.52, 14.987], [5.656, 2.991, 12.262], [1.622, 8.477, 10.618], [0.934, 2.178, 16.483], [8.001, 6.291, 14.412], [3.98, 4.497, 8.205], [5.157, 0.792, 7.558], [2.035, 5.065, 9.773], [9.504, 10.256, 11.05], [3.487, 1.232, 10.915], [7.414, 4.981, 6.663], [9.863, 0.062, 12.655], [9.289, 5.243, 16.221], [7.479, 6.532, 19.739], [0.252, 6.472, 14.405], [7.831, 1.224, 19.578], [5.777, 7.712, 20.187], [9.522, 2.545, 19.852], [9.894, 2.677, 16.561], [9.094, 8.238, 16.436], [9.431, 10.449, 19.996], [5.944, 2.567, 20.189], [1.309, 1.939, 18.086], [2.421, 9.49, 23.821], [9.208, 5.317, 19.609], [2.419, 2.806, 22.295], [2.508, 3.658, 18.567], [5.919, 8.055, 22.301], [9.41, 8.975, 18.42], [4.169, 6.651, 21.815], [6.081, 0.134, 19.602], [9.421, 9.486, 23.826], [7.669, 9.173, 22.008], [2.419, 1.43, 23.768], [9.438, 7.761, 20.115], [5.892, 5.213, 20.012], [4.171, 0.14, 23.393], [0.605, 6.232, 19.673], [7.708, 6.84, 16.359], [2.42, 6.68, 23.771], [0.67, 9.173, 22.005], [0.672, 6.652, 21.814], [7.542, 7.882, 18.268], [0.669, 3.923, 22.003], [5.92, 2.806, 22.296], [7.671, 0.139, 23.394], [2.417, 4.238, 23.822], [7.668, 6.653, 21.815], [2.419, 5.243, 19.955], [4.168, 1.402, 21.812], [7.67, 5.39, 23.394], [0.672, 1.401, 21.81], [9.42, 2.805, 22.295], [0.697, 4.636, 18.241], [5.921, 4.234, 23.825], [7.28, 5.304, 17.819], [4.169, 5.39, 23.396], [7.671, 1.401, 21.811], [2.43, 8.948, 18.427], [0.67, 5.389, 23.393], [9.42, 6.676, 23.768], [0.686, 0.969, 19.74], [4.17, 3.924, 22.007], [2.524, 7.781, 20.109], [9.42, 8.055, 22.299], [2.469, 2.5, 20.208], [4.173, 9.176, 22.004], [9.42, 1.425, 23.764], [0.808, 7.432, 18.085], [2.421, 8.056, 22.298], [4.245, 0.994, 19.706], [0.671, 0.14, 23.391], [3.872, 7.359, 17.813], [4.156, 6.394, 19.683], [4.281, 2.37, 18.181], [5.919, 9.484, 23.83], [2.431, 10.422, 19.964], [9.42, 4.236, 23.823], [8.154, 0.056, 17.859], [5.829, 3.791, 18.603], [7.522, 2.717, 18.04], [9.176, 4.033, 17.999], [5.921, 1.424, 23.763], [7.67, 3.924, 22.005], [5.917, 6.675, 23.77], [5.808, 7.83, 16.11], [0.87, 10.118, 9.307], [2.12, 3.328, 16.301], [10.24, 1.659, 12.816], [7.974, 1.588, 15.38], [0.674, 9.959, 18.112], [4.024, 10.197, 18.072], [6.147, 9.635, 17.562], [2.989, 8.795, 16.09], [6.189, 10.282, 13.192], [4.144, 4.864, 18.14], [0.566, 8.999, 15.252], [5.945, 0.292, 15.745], [3.694, 1.049, 15.998], [1.692, 5.717, 16.098], [1.219, 0.9, 15.584], [4.518, 6.57, 12.544]]}, "structure_after_r2SCAN": {"cell_angstrom": [10.5, 10.5, 29.0], "elements": "Si Si O O O Si O Si Si O O Si O O Si O O O O O O Si O O Si Si Si Si O O O Si O O O O Si O Si O O O O O Si O O O Si O O Si O Si O O Si O O O Si O Si O O O O O Si O Si O Hf O Hf O O O O O O O O O Hf Hf Hf Hf O O O O O O O Hf Hf Hf O O O O O Hf Hf O O O O Hf O Hf O O O Hf O Hf Hf O Hf O O Hf O O O O Hf Hf Hf O Hf O O O O O Hf O Hf O O O O Sr O O Sr O O Eu O Sr O Sr O Sr Sr O Eu", "tags": "11010011101110000100101101000010011000100000001101111100010111110011101111111111112121212122211211222122222122221212212212121221212111212111122211111111111111111", "positions_angstrom": [[9.682, 5.379, 14.256], [5.702, 7.463, 9.614], [6.332, 1.3, 5.17], [6.625, 2.176, 13.364], [5.314, 8.679, 8.378], [4.929, 1.329, 6.024], [4.482, 1.68, 12.041], [7.89, 2.794, 10.088], [2.114, 9.077, 11.79], [9.841, 3.925, 6.898], [8.324, 1.363, 9.388], [8.104, 10.391, 10.097], [2.813, 2.388, 10.04], [1.359, 10.039, 5.417], [8.41, 9.022, 7.365], [3.289, 8.158, 5.597], [5.456, 6.79, 6.394], [6.415, 2.843, 10.698], [3.045, 9.826, 7.61], [9.927, 9.384, 6.936], [4.359, 6.469, 9.987], [8.284, 3.799, 7.359], [0.966, 3.473, 11.559], [3.287, 8.366, 12.611], [10.483, 0.13, 6.062], [4.408, 7.333, 15.829], [7.74, 1.018, 5.945], [6.879, 6.454, 7.088], [4.402, 2.863, 6.104], [0.426, 1.409, 6.932], [0.712, 9.352, 12.68], [3.821, 6.833, 6.376], [3.861, 0.31, 5.334], [8.938, 3.123, 11.248], [9.794, 3.892, 13.582], [8.003, 7.577, 6.76], [0.567, 2.962, 7.324], [3.082, 6.84, 7.855], [1.613, 3.485, 10.102], [7.867, 2.301, 6.931], [8.279, 9.181, 8.957], [9.19, 0.723, 5.191], [6.716, 6.516, 8.707], [3.444, 5.372, 5.75], [4.472, 10.071, 8.383], [1.948, 3.514, 6.749], [2.322, 0.244, 11.494], [4.155, 0.152, 9.82], [2.856, 9.693, 5.98], [8.77, 9.99, 13.564], [5.049, 4.288, 12.392], [3.31, 5.732, 9.018], [6.06, 7.702, 11.152], [10.112, 2.975, 12.315], [8.104, 3.951, 8.951], [0.556, 2.949, 8.942], [3.469, 4.04, 6.7], [6.788, 10.354, 10.893], [7.447, 10.14, 6.727], [4.004, 6.209, 14.74], [5.726, 2.824, 12.222], [1.765, 8.46, 10.366], [1.169, 1.907, 16.108], [8.227, 6.091, 14.074], [3.98, 4.497, 8.205], [5.157, 0.792, 7.558], [2.085, 5.024, 9.8], [9.529, 10.2, 10.933], [3.502, 1.17, 10.898], [7.414, 4.981, 6.663], [9.916, -0.144, 12.54], [9.566, 5.102, 15.926], [7.724, 6.221, 19.342], [0.492, 6.247, 14.006], [8.027, 0.979, 19.185], [6.058, 7.439, 19.769], [9.753, 2.286, 19.412], [10.144, 2.446, 16.203], [9.358, 7.996, 16.089], [9.641, 10.21, 19.593], [6.211, 2.323, 19.759], [1.572, 1.652, 17.698], [2.691, 9.199, 23.385], [9.468, 5.073, 19.204], [2.689, 2.514, 21.86], [2.766, 3.4, 18.162], [6.188, 7.763, 21.865], [9.586, 8.764, 18.044], [4.439, 6.36, 21.379], [6.279, -0.096, 19.251], [9.69, 9.195, 23.39], [7.939, 8.882, 21.572], [2.688, 1.138, 23.332], [9.75, 7.504, 19.673], [6.139, 4.94, 19.601], [4.441, -0.151, 22.957], [0.893, 5.972, 19.244], [7.97, 6.595, 16.024], [2.69, 6.389, 23.335], [0.939, 8.882, 21.569], [0.942, 6.361, 21.378], [7.795, 7.585, 17.884], [0.939, 3.632, 21.567], [6.189, 2.515, 21.86], [7.94, -0.152, 22.958], [2.687, 3.947, 23.386], [7.938, 6.362, 21.379], [2.685, 4.964, 19.538], [4.438, 1.111, 21.376], [7.94, 5.098, 22.958], [0.942, 1.11, 21.374], [9.69, 2.514, 21.859], [0.94, 4.34, 17.876], [6.191, 3.943, 23.389], [7.513, 5.028, 17.427], [4.439, 5.098, 22.96], [7.941, 1.11, 21.375], [2.675, 8.693, 18.065], [0.94, 5.098, 22.957], [9.69, 6.385, 23.332], [0.911, 0.678, 19.335], [4.44, 3.633, 21.571], [2.787, 7.497, 19.707], [9.69, 7.764, 21.864], [2.759, 2.225, 19.782], [4.443, 8.885, 21.568], [9.69, 1.134, 23.328], [1.238, 7.088, 17.627], [2.691, 7.765, 21.862], [4.439, 0.769, 19.3], [0.94, -0.151, 22.956], [4.314, 7.216, 17.508], [4.419, 6.119, 19.297], [4.535, 2.146, 17.764], [6.189, 9.192, 23.394], [2.641, 10.144, 19.585], [9.69, 3.945, 23.387], [8.319, -0.21, 17.492], [6.069, 3.542, 18.178], [7.753, 2.453, 17.626], [9.428, 3.754, 17.662], [6.191, 1.133, 23.327], [7.94, 3.633, 21.57], [6.187, 6.384, 23.334], [6.057, 7.512, 15.606], [0.888, 10.202, 9.257], [2.359, 3.05, 15.915], [10.306, 1.436, 12.747], [8.112, 1.316, 15.217], [0.888, 9.644, 17.736], [4.184, 10.022, 17.69], [6.277, 9.276, 17.284], [3.261, 8.513, 15.77], [6.348, 9.806, 13.084], [4.384, 4.643, 17.727], [0.887, 8.701, 15.001], [6.113, -0.035, 15.442], [3.936, 0.879, 15.59], [1.871, 5.413, 15.74], [1.441, 0.628, 15.204], [4.616, 6.404, 12.514]]}, "run_times": ["melt and quench of 2 cells with the learned potential PET-MAD, 64 runs (161 atoms): 1,931 to 5,747 s each on 4 vCPUs (AMD EPYC, Intel Xeon).", "r²SCAN relaxation in VASP, 128 runs (161 atoms): 1,063 to 5,224 s each on 16 vCPUs (AMD EPYC, Intel Xeon).", "HSE06 single point in VASP, 4 runs (161 atoms): 1,303 to 2,457 s each on 16 vCPUs (AMD EPYC, Intel Xeon)."]}